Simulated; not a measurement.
{"formula": "CuFeAtO6", "space_group": "P4_2nm", "property": "Mössbauer parameters", "of": {"nucleus": "57Fe"}, "method": {"name": "r²SCAN", "program": "dft"}, "notes": ["The parameters are for atoms at rest. Velocities are for the γ ray of 14.41 keV. They are calculated without the U, on the structure and in the magnetic order that r²SCAN+U gave. The splitting has the sign of eQVzz, for the excited level's tabulated quadrupole moment Q of +160 mb (Stone, IAEA, INDC(NDS)-0833, 2021).", "The isomer shift is against α-iron, at room temperature, from the density at the nucleus by a straight line that is fitted to the measured shifts of 37 sites. It puts iron(III) oxides about 0.1 mm/s too high, and high-spin iron(II) salts as much too low. A negative field opposes the moment. The field isn't given as a value for a crystal with a gap, or with O, S, F, Cl or Br, since in high-spin iron(III) salts the functional gives only about 55% of the measured one, and in high-spin iron(II) salts the orbital and dipolar parts, which are left out, can cancel most of it.", "Spin–orbit coupling is left out, which can move the gradients at and beside At. In our tests it moved some heavy elements' by next to nothing, and Bi's in Bi₂Se₃ by over half.", "The gradients are those of the magnetic state, whose order, uneven filling of the orbitals or slight distortion can give a site a gradient or an asymmetry that the structure's symmetry forbids.", "The remaining notes are on the crystal's structure and ground state.", "Nearly all the compounds of At from which the hull is built are copies of like elements' compounds, so a missing competing phase is likelier than usual.", "Spin–orbit coupling, left out unless a result names it, is strong in At. In our r²SCAN tests it raised four astatides' formation energies by 0.2 eV per At atom, lowered KAtF₄'s by as much, and narrowed the astatides' gaps by up to 0.9 eV.", "r²SCAN+U can choose the wrong magnetic order, or give one to a crystal that really has none."], "caution": "The crystal's structure or ground state is in some doubt; see the notes after the results.", "values": {"sites": {"Fe": {"isomer_shift_mm_per_s": 0.39, "quadrupole_splitting_mm_per_s": -0.45, "Vzz_1e21_V_per_m2": -2.69, "asymmetry": 0.09, "Vzz_axis": "along c", "contact_hyperfine_field_T": null, "spin_moment_in_atomic_sphere_μB": 3.64}}}, "structure": {"cell": {"a": 4.689, "c": 9.342}, "sites": [["Cu", "2a", 0, 0, 0], ["Fe", "2a", 0, 0, 0.3328], ["At", "2a", 0, 0, 0.6671], ["O", "4c", 0.1989, 0.1989, 0.4972], ["O", "4c", 0.1987, 0.1987, 0.8402], ["O", "4c", 0.1877, 0.1877, 0.168]], "relaxed_in": "r²SCAN+U (U = 3 eV on Cu and 2.5 eV on Fe)", "starting_structure": "a guess, made by putting other elements into another crystal's structure, with its cell estimated from like compounds, by learned potentials and a fit to DFT's volumes"}, "ground_state": {"method": "r²SCAN+U", "program": "dft", "energy_above_hull_meV_per_atom": 114, "magnetic_order": "antiferromagnetic"}, "notes_on_the_results": {"notes": ["At Fe the calculation gives a contact hyperfine field of −23.2 T.", "By Löwdin's projections, Fe's d orbitals hold 5.84 electrons, and dxy + dx²−y² − (dxz + dyz)/2 − dz² is −0.03, with z along the axis of Vzz. These counts move charge from anions to cations, so they compare only between sites with like neighbours, and to about 0.03 electron. A positive imbalance makes Vzz more positive, but uneven p orbitals, which aren't counted, often outweigh it.", "The remaining notes are on the crystal's structure and ground state.", "Against the structure on which the magnetic orders were first compared, the lowest one's relaxation strains the crystal by up to 1.4% and shifts atoms by up to 0.09 Å.", "The electrons with a U may settle in several states, and this is the lowest that a search found in this cell.", "The crystal comes out as a metal with its U, which suits insulators: a U favours moments, and an order of charges or orbitals that would open a gap can be missed."]}, "run_times": {"this_property": ["r²SCAN single point (18 atoms, 75 k-points, spin-polarised): 85 s on 4 vCPUs (Intel Xeon).", "r²SCAN single point, 2 runs (18 atoms, 432 k-points, spin-polarised): 2.1 to 2.6 min each on 16 vCPUs (Intel Xeon).", "r²SCAN single point with electric field gradients, 2 runs (18 atoms, spin-polarised): 2.0 min (432 k-points) and 4.5 min (968 k-points) on 16 vCPUs (Intel Xeon).", "Together these used 3.1 vCPU-hours."]}}